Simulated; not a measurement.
{"formula": "LaNiP2", "space_group": "I-4m2", "property": "electric field gradients and quadrupole couplings", "method": {"name": "r²SCAN", "program": "our DFT code", "known_error": "In our tests on 74 crystals, 83 quadrupole couplings of various elements lay typically 10% from the measured ones, and within 25% four times in five, though small ones can be far off."}, "notes": ["The gradients are for atoms at rest. Vzz is the tensor's principal value of largest size. A coupling is the size of eQVzz/h, for the isotope's tabulated quadrupole moment Q (Stone, IAEA, INDC(NDS)-0833, 2021).", "The gradient at Ni is less sure than the known error says. In our repeats of gradients over 0.3 × 10²¹ V/m² that passed our other checks, our DFT code's and VASP's sizes differed by over a quarter at 17 of 48 sites of Ni and 12 of 44 of Ir, against 4% of all others."], "caution": "Some of these results are doubtful; see the notes after them.", "structure": {"cell": {"a": 4.038, "c": 9.051}, "sites": [["La", "2a", 0, 0, 0], ["Ni", "2c", 0, 0.5, 0.25], ["P", "4e", 0, 0, 0.3728]], "relaxed_in": "r²SCAN", "starting_structure": "a calculated one from the Alexandria database"}, "values": {"sites": {"La": {"Vzz_1e21_V_per_m2": 0.66, "asymmetry": 0.0, "Vzz_axis": "along c (towards a neighbouring P)", "isotope": "139La", "quadrupole_coupling_size_MHz": 3.3, "highest_NQR_line_MHz": 0.707}, "Ni": {"Vzz_1e21_V_per_m2": 1.57, "asymmetry": 0.0, "isotope": "61Ni", "quadrupole_coupling_size_MHz": 6.16, "highest_NQR_line_MHz": 3.08}, "P": {"Vzz_1e21_V_per_m2": 7.73, "asymmetry": 0.41}}}, "ground_state": {"method": "r²SCAN", "program": "our DFT code", "energy_above_hull_meV_per_atom": 61, "magnetic_order": "none"}, "notes_on_the_results": {"notes": ["At Ni and P, a coarser mesh of k-points may change the gradient by up to a quarter, or by 0.04 × 10²¹ V/m² where it is small."]}, "run_times": {"this_property": ["Our DFT code, r²SCAN single point with electric field gradients (4 atoms, 16,000 k-points): 26 s on 16 vCPUs (AMD EPYC).", "Our DFT code, r²SCAN single point with electric field gradients (4 atoms, 5,400 k-points): 35 s on 4 vCPUs (AMD EPYC).", "Together these used 9.3 vCPU-minutes."]}}